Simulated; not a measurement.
{"formula": "Ti8AlSb2", "space_group": "C2/m", "property": "magnetic ground state among collinear orders", "method": {"name": "r²SCAN", "program": "dft", "known_error": "On metals with no moment on V to Ni or in an f shell in our tests, it told rightly whether a magnet has a net moment or is an antiferromagnet in 4 of 7, gave moments to 7 of 18 that have no magnetic order, and made weak magnets' moments several times too large. Its competing phases and elements may have used any of our builds. Put on one zero, their energies agreed within 0.13 meV per atom in nine of ten, but about one magnetic run in fifty ended in another state."}, "notes": ["The moments are spins alone, and a site's is that within a sphere whose radius is about 0.4 of its atom's shortest bond.", "A label such as Ti1 counts that element's sites, in the structure's order.", "The values with spin–orbit coupling rest on a further run, with no atom moved and the spins started along c. All the others leave it out.", "r²SCAN can give a metal moments that are too large, or that the real one lacks, and can choose the wrong order."], "caution": "Some of these results are doubtful; see the notes after them.", "structure": {"cell": {"a": 15.623, "b": 3.877, "c": 7.027, "beta": 110.88}, "sites": [["Ti", "4i", 0.0785, 0, 0.4465], ["Ti", "4i", 0.1738, 0, 0.9237], ["Ti", "4i", 0.359, 0, 0.7928], ["Ti", "4i", 0.4588, 0, 0.241], ["Al", "2a", 0, 0, 0], ["Sb", "4i", 0.2929, 0, 0.3363]], "relaxed_in": "r²SCAN", "starting_structure": "a calculated one from the Alexandria database"}, "values": {"magnetic_order": "antiferromagnetic", "kind_of_order_is_decided_in_this_method": true, "net_moment_μB_per_formula_unit": 0.0, "site_moments_μB": {"Ti1": [0.06, -0.06], "Ti2": [0.42, -0.42], "Ti3": [0.84, -0.84], "Ti4": [0.63, -0.63]}, "with_spin_orbit": {"sizes_of_spin_moments_μB": {"Ti": {"from": 0.07, "to": 0.84}}}, "without_it_on_the_same_k_points": {"sizes_of_spin_moments_μB": {"Ti": {"from": 0.07, "to": 0.84}}}, "list_of_orders": [{"order": "spins opposed in half of the Ti2–Ti4 pairs at 2.77 Å, all of the Ti3–Ti4 pairs at 2.92 Å, half of the Ti2–Ti3 pairs at 2.92 Å, all of the Ti3–Ti4 pairs at 2.95 Å and all of the Ti4–Ti4 pairs at 3.38 Å", "energy_meV_per_magnetic_atom": -16.9}, {"order": "the ground state's order (spins opposed in half of the Ti2–Ti4 pairs at 2.77 Å, all of the Ti3–Ti4 pairs at 2.92 Å, half of the Ti2–Ti3 pairs at 2.92 Å, all of the Ti3–Ti4 pairs at 2.95 Å and none of the Ti4–Ti4 pairs at 3.38 Å)", "energy_meV_per_magnetic_atom": -16.1}, {"order": "spins opposed in all of the Ti3–Ti4 pairs at 2.92 Å, all at 2.95 Å and none of the Ti4–Ti4 pairs at 3.38 Å (0.5 μB on only 2/3 of the Ti)", "energy_meV_per_magnetic_atom": 0}, {"order": "spins opposed in all of the Ti2–Ti4 pairs at 2.77 Å, all of the Ti3–Ti4 pairs at 2.92 Å, none of the Ti2–Ti3 pairs at 2.92 Å, all of the Ti3–Ti4 pairs at 2.95 Å and all of the Ti4–Ti4 pairs at 3.38 Å (0.2 to 0.6 μB on Ti)", "energy_meV_per_magnetic_atom": 1.9}]}, "ground_state": {"method": "r²SCAN", "program": "dft", "energy_above_hull_meV_per_atom": 71}, "notes_on_the_results": {"notes": ["By their coarse meshes of k-points, the list's energies can be several meV off.", "Spins are opposed in all of the Ti3–Ti4 pairs at 2.94 Å and in all at 2.98 Å.", "This is the lowest state found from 25 collinear starts. The list's distances and energies, per magnetic atom, are from rougher runs with fewer k-points, on the structure relaxed from parallel spins. With the two compared states relaxed and with the full k-points, this state lies 21 meV per magnetic atom below the state that parallel spins led to. The order that is lowest in the list has no final run to set against this one, so the pattern of the opposed spins is in doubt. Some spins of a parallel start turned over by themselves, so there is no relaxed parallel state to compare with. The list leaves out further states, from +5.5 up. The atoms that count as magnetic here are half of the Ti.", "In its magnetic order, a distortion strains the crystal by up to 0.3% and shifts atoms by up to 0.01 Å, which is averaged out in the structure that is given."]}}